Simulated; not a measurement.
{"formula": "InAlP2S8", "space_group": "P222", "property": "Pockels effect", "method": {"name": "r²SCAN perturbation theory for χ⁽²⁾, the Raman tensors and the Born charges, and r²SCAN+rVV10 finite displacements for the vibrations at Γ, in a clamped cell at 0 K and at low optical frequency", "program": "The DFT code, with our own scripts for combining those by Veithen, Gonze and Ghosez's formula", "known_error": "In our tests on ten bulk crystals with gaps over 1.5 eV in r²SCAN, a main entry was typically 16% from the measured one and 0.6 to 1.3 times it, but three or four times off against films of AlN and GaN, and other entries were rougher."}, "notes": ["r is in Voigt's notation, with x, y and z along a, b and c. Symmetry gives the entries that aren't listed, and all change sign in the inverted crystal.", "Each largest value is over all polarisations of the light and directions of the field. The field's sense, which isn't given, is the one that makes r positive, and its parts' signs follow that.", "A field E changes the refractive index n by −n³rE/2.", "The remaining notes are on the crystal's structure and ground state.", "The gap in r²SCAN+rVV10 is typically 20 to 30% too narrow, by our tests."], "caution": "The crystal's structure or ground state is in some doubt; see the notes after the results.", "values": {"largest_r_pm_per_V": 2.62, "largest_n3r_pm_per_V": 19.9, "largest_n3r_over_the_permittivity_along_the_field_pm_per_V": 3.51, "of_the_largest_r": {"light_polarised": "at θ = 45° from z and φ = 90° from x", "field": "along a", "electrons_part_pm_per_V": 0.75, "ions_part_pm_per_V": 1.87, "clamped_permittivity_along_the_field": 5.67, "vibrations_that_give_most": [{"frequency_cm-1": 38, "part_pm_per_V": 0.77, "kinetic_energy": "43% on S and 43% on In"}, {"frequency_cm-1": 89, "part_pm_per_V": 0.68, "kinetic_energy": "77% on S and 14% on In"}, {"frequency_cm-1": 62, "part_pm_per_V": 0.42, "kinetic_energy": "85% on S"}]}, "r_pm_per_V": {"r41": -2.62, "r52": -1.09, "r63": -1.04}, "electrons_parts_pm_per_V": {"r41": -0.75, "r52": -0.78, "r63": -0.69}, "ions_parts_pm_per_V": {"r41": -1.87, "r52": -0.31, "r63": -0.35}, "refractive_indices_for_light_polarised": {"along a": 1.981, "along b": 2.024, "along c": 1.907}}, "structure": {"cell": {"a": 5.658, "b": 6.095, "c": 9.413}, "sites": [["In", "1a", 0, 0, 0], ["Al", "1g", 0, 0.5, 0.5], ["P", "1c", 0, 0.5, 0], ["P", "1h", 0.5, 0.5, 0.5], ["S", "4u", 0.2125, 0.2977, 0.122], ["S", "4u", 0.276, 0.3012, 0.6146]], "relaxed_in": "r²SCAN+rVV10", "starting_structure": "a calculated one, made by putting other elements into a structure from the Materials Project or the Crystallography Open Database and relaxing it with the learned potential PET-OMat"}, "ground_state": {"method": "r²SCAN+rVV10", "program": "dft", "energy_above_hull_meV_per_atom": 67, "magnetic_order": "none"}, "notes_on_the_results": {"notes": ["The electrons' response keeps r²SCAN's own gap, which is about 2.8 eV on its k-mesh, though a mesh can miss the band edges. The cell is clamped, as above its acoustic resonances, so the part that a piezoelectric strain adds is left out.", "An assumed error of 0.06 eV/Å² in the force constants could change the largest r by about 0.29 pm/V.", "The product n³r is largest for about the same light and field as r.", "The ratio of n³r to the clamped permittivity along the field is largest for about the same light and field as r.", "The remaining notes are on the crystal's structure and ground state.", "In a separate calculation of its elastic constants at 0 K, a strain lowered the structure's energy, so it came out mechanically unstable. These values are for it undistorted."]}, "run_times": {"this_property": ["r²SCAN DFPT Raman tensors and χ⁽²⁾ with their ground state (12 atoms, 48 k-points, further k-points of its own for the field's response): 62 s on 16 vCPUs (Intel Xeon).", "r²SCAN+rVV10 finite-difference Γ-point phonons with their ground state (12 atoms, 48 k-points): 58 s on 16 vCPUs (AMD EPYC).", "r²SCAN DFPT permittivity and Born charges with their ground state (12 atoms, 48 k-points, further k-points of its own for the field's response): 12 s on 16 vCPUs (AMD EPYC).", "Together these used 35 vCPU-minutes."]}}